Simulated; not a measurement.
{"formula": "Ca5Au2Bi", "space_group": "I4/mcm", "property": "Mössbauer parameters", "of": {"nucleus": "197Au"}, "method": {"name": "r²SCAN", "program": "dft", "known_error": "Those of linear gold(I) were 11 to 38% too small, and those of square-planar gold(III) up to 1.9 mm/s off, most of all where the measured one is near zero. These runs use the DFT code's usual PAW data, as the ground state did."}, "notes": ["The hyperfine field rests on the calculated magnetic order, leaves out its orbital and dipolar parts, which can be as large, and isn't given as a value. It has hardly been tested at this nucleus, and may be several times off.", "Spin–orbit coupling is left out, which can move the gradients at and beside Au and Bi. In our tests it moved some heavy elements' by next to nothing, and Bi's in Bi₂Se₃ by over half.", "The gradients are those of the magnetic state, whose order, uneven filling of the orbitals or slight distortion can give a site a gradient or an asymmetry that the structure's symmetry forbids.", "The line was fitted to shifts from −1.47 to +2.45 mm/s, so one outside that range may be further off."], "caution": "The crystal's structure or ground state is in some doubt; see the notes after the results.", "values": {"sites": {"Au": {"isomer_shift_mm_per_s": null, "quadrupole_splitting_mm_per_s": -1.1, "Vzz_1e21_V_per_m2": -10.4, "asymmetry": 0.13, "Vzz_axis": "at right angles to c (towards a neighbouring Au)", "contact_hyperfine_field_T": null}}}, "structure": {"cell": {"a": 8.026, "c": 14.677}, "sites": [["Ca", "4c", 0, 0, 0], ["Ca", "16l", 0.1687, 0.6687, 0.1369], ["Au", "8h", 0.3726, 0.8726, 0], ["Bi", "4a", 0, 0, 0.25]], "relaxed_in": "r²SCAN", "starting_structure": "a calculated one, made by putting other elements into a structure from the Materials Project or the Crystallography Open Database and relaxing it with the learned potential PET-OMat"}, "ground_state": {"method": "r²SCAN", "program": "dft", "energy_above_hull_meV_per_atom": 19, "magnetic_order": "ferromagnetic"}, "notes_on_the_results": {"notes": ["The parameters are for atoms at rest. Velocities are for the γ ray of 77.3 keV. The splitting has the sign of eQVzz, for the ground level's tabulated quadrupole moment Q of +547 mb (Stone, IAEA, INDC(NDS)-0833, 2021).", "At Au the isomer shift comes out as +6.52 mm/s.", "At Au the calculation gives a contact hyperfine field of +18.6 T, counted as positive along the crystal's net spin moment.", "By Löwdin's projections in the DFT code, Au's d orbitals hold 9.68 electrons, and dxy + dx²−y² − (dxz + dyz)/2 − dz² is 0.00, with z along the axis of Vzz. These counts move charge from anions to cations, so they compare only between sites with like neighbours, and to about 0.03 electron. A positive imbalance makes Vzz more positive, but uneven p orbitals, which aren't counted, often outweigh it.", "The isomer shift is against a source in Pt, from the density at the nucleus by a straight line that is fitted to the measured shifts of 12 sites. It misses those by nearly a fifth of their range, so the shift isn't given as a value.", "The remaining notes are on the crystal's structure and ground state.", "DFT often gives a metal weak moments that the real one lacks, so this one's may not be real."]}, "run_times": {"this_property": ["r²SCAN single point with electric field gradients (16 atoms, 432 k-points, spin-polarised): 85 s on 16 vCPUs (Intel Xeon).", "r²SCAN single point with electric field gradients on a coarser k-mesh as a check (16 atoms, 200 k-points, spin-polarised): 5.6 min on 4 vCPUs (Intel Xeon).", "r²SCAN single point (16 atoms, 200 k-points, spin-polarised): 99 s on 16 vCPUs (AMD EPYC).", "Together these used 71 vCPU-minutes."]}}